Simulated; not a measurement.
{"material": "amorphous Ti₀.₆Ga₀.₄O₁.₈ on InSb", "family": "amorphous insulators on silicon, germanium and other cubic channels", "design": {"channel": "InSb", "host": "Ti", "guest": "Ga", "share": 0.4, "nitrogen": 0}, "what": "one periodic stack of amorphous Ti₀.₆Ga₀.₄O₁.₈ and InSb(001), with two interfaces", "formula": "Ga28In48Ti42O138Sb40", "method": "A stack is periodic, with two abrupt interfaces on InSb(001), and has no native oxide, interlayer, hydrogen or fixed charge. Both of the channel's faces end in In. The insulator has just enough extra anions to take the electrons of the faces' cut bonds. The insulator was melted and quenched between the faces by the learned potential PET-MAD, with every mass set to 25 u, under restraints that keep the channel whole, its back bonds free of anions, the anions apart and the film unpolarised. Then r²SCAN relaxed it for up to about eight steps at one k-point, with the channel's inner planes held, and lined up the two sides by the potentials at their atoms. The insulator's edges are medians over 6 cells of the glass alone, which PET-MAD quenched and r²SCAN relaxed. They are from PBE0 with 1/ε∞ of exact exchange, in one snapshot of PET-MAD's zero-point and 300 K vibrations. The channel's edges are HSE06's at r²SCAN's lattice, with the valence edge raised as spin–orbit coupling raises r²SCAN's. The code is our DFT code, but for the channel's lattice and spin–orbit shift and the glass's ε∞, which are VASP's.", "check_against_measurements": {"summary": "This method failed its check, against internal photoemission from one group on 12 channels and photoemission from seven groups on silicon. Between channels, a change in the insulator's conduction edge over the channel's valence edge was 0.68 eV off (root mean square), where 0.5 was allowed and predicting no change gives 0.70. A change of insulator was 0.69 eV off for electrons, against 0.64, and 0.87 for holes, against 0.92. Without silica, both were about twice as far off as predicting no change. Against internal photoemission, the conduction edges of insulators other than silica lay 0.5 eV too low on silicon, on average, and 0.5 eV too high on germanium. Barriers for holes were 0.7 eV too high on average, and Al₂O₃'s and HfO₂'s on silicon 0.9 to 2.3 eV too high. Nine of the alloy channels weren't compared, SiGe among them. The channel's gap, which the barrier for electrons subtracts, is unchecked, as are the density, the permittivity and the bonds.", "properties": {}}, "caveats": ["The potential feels no long-range field, and it sets where the ions near the interface end up, and so the interface's dipole. Melting eight pairs again in r²SCAN moved their mean barriers by up to 0.7 eV, and the standard errors leave that out.", "A stack has a gap if r²SCAN gives it over 0.3 eV at its one k-point. The others are averaged in, and the mean is unsound if they are the majority.", "By our own rule, a cell is partly crystallised if its cations' strongest Bragg peak is over half a perfect crystal's. Glassy ones have 0.15 to 0.4 of it, and some lie between.", "The hybrid's gaps of these glasses can miss those of real films by about 2 eV either way. Silica's is 9.9 eV against a measured 8.9 (Afanas'ev and Stesmans, 2000)."], "caution": "Some of these results are doubtful; see the notes after them.", "this_stack": {"electron_barrier_ev": 2.322, "hole_barrier_ev": 2.818, "r2scan_gap_at_one_k_point_ev": 0.449}, "mean_of_all_stacks": {"electron_barrier_ev": 1.999, "hole_barrier_ev": 3.141, "percent_with_a_gap": 100.0}, "partly_crystallised": false, "strongest_bragg_peak_of_the_cations": 0.192, "mean_atom_of_the_channel_faces": {"bonds_to_insulator_anions": 2.562, "bonds_to_insulator_cations": 0.5, "bonds_along_the_face": 0.0, "share_with_under_four_bonds": 0.0}, "largest_force_left_ev_angstrom": 0.116, "quench_ps": 15.0, "structure_from_learned_potential": {"lattice_angstrom": [[13.113, 0.0, 0.0], [0.0, 13.113, 0.0], [0.0, 0.0, 34.996]], "sites_fractional": [["In", 0.9747, 0.9747, 0.4636], ["In", 0.2414, 0.275, 0.4729], ["In", 0.9944, 0.5158, 0.4723], ["In", 0.2194, 0.7132, 0.4702], ["In", 0.5165, 0.0095, 0.4605], ["In", 0.7123, 0.2205, 0.4782], ["In", 0.5168, 0.5184, 0.4634], ["In", 0.7254, 0.7479, 0.4709], ["Sb", 0.1039, 0.3722, 0.4237], ["Sb", 0.362, 0.1312, 0.4269], ["Sb", 0.1221, 0.8638, 0.4222], ["Sb", 0.3693, 0.624, 0.4206], ["Sb", 0.6229, 0.363, 0.4248], ["Sb", 0.8559, 0.1222, 0.4262], ["Sb", 0.6209, 0.8681, 0.4168], ["Sb", 0.8597, 0.6251, 0.425], ["In", 0.9882, 0.24, 0.3766], ["In", 0.2463, 0.9973, 0.377], ["In", 0.9941, 0.7423, 0.376], ["In", 0.2409, 0.4925, 0.3765], ["In", 0.4932, 0.2454, 0.3762], ["In", 0.7482, 0.9991, 0.3741], ["In", 0.492, 0.7447, 0.373], ["In", 0.7467, 0.4931, 0.3766], ["Sb", 0.125, 0.125, 0.3279], ["Sb", 0.375, 0.375, 0.3279], ["Sb", 0.125, 0.625, 0.3279], ["Sb", 0.375, 0.875, 0.3279], ["Sb", 0.625, 0.125, 0.3279], ["Sb", 0.875, 0.375, 0.3279], ["Sb", 0.625, 0.625, 0.3279], ["Sb", 0.875, 0.875, 0.3279], ["In", 0.0, 0.0, 0.281], ["In", 0.25, 0.25, 0.281], ["In", 0.0, 0.5, 0.281], ["In", 0.25, 0.75, 0.281], ["In", 0.5, 0.0, 0.281], ["In", 0.75, 0.25, 0.281], ["In", 0.5, 0.5, 0.281], ["In", 0.75, 0.75, 0.281], ["Sb", 0.125, 0.375, 0.2342], ["Sb", 0.375, 0.125, 0.2342], ["Sb", 0.125, 0.875, 0.2342], ["Sb", 0.375, 0.625, 0.2342], ["Sb", 0.625, 0.375, 0.2342], ["Sb", 0.875, 0.125, 0.2342], ["Sb", 0.625, 0.875, 0.2342], ["Sb", 0.875, 0.625, 0.2342], ["In", 0.0, 0.25, 0.1874], ["In", 0.25, 0.0, 0.1874], ["In", 0.0, 0.75, 0.1874], ["In", 0.25, 0.5, 0.1874], ["In", 0.5, 0.25, 0.1874], ["In", 0.75, 0.0, 0.1874], ["In", 0.5, 0.75, 0.1874], ["In", 0.75, 0.5, 0.1874], ["Sb", 0.125, 0.125, 0.1405], ["Sb", 0.375, 0.375, 0.1405], ["Sb", 0.125, 0.625, 0.1405], ["Sb", 0.375, 0.875, 0.1405], ["Sb", 0.625, 0.125, 0.1405], ["Sb", 0.875, 0.375, 0.1405], ["Sb", 0.625, 0.625, 0.1405], ["Sb", 0.875, 0.875, 0.1405], ["In", 0.0032, 0.9986, 0.0903], ["In", 0.2465, 0.2514, 0.0959], ["In", 0.0065, 0.4965, 0.096], ["In", 0.2462, 0.7507, 0.0911], ["In", 0.5045, 0.9998, 0.0946], ["In", 0.7631, 0.2341, 0.0938], ["In", 0.4939, 0.5107, 0.0936], ["In", 0.7518, 0.7491, 0.0914], ["Sb", 0.1389, 0.3862, 0.0491], ["Sb", 0.3614, 0.1117, 0.0542], ["Sb", 0.1051, 0.8511, 0.0432], ["Sb", 0.3675, 0.6201, 0.0427], ["Sb", 0.6323, 0.376, 0.0567], ["Sb", 0.8682, 0.1099, 0.0405], ["Sb", 0.6229, 0.8747, 0.0451], ["Sb", 0.8977, 0.6277, 0.0491], ["In", 0.9911, 0.2681, 0.0121], ["In", 0.2539, 0.9558, 0.0027], ["In", 0.0001, 0.6876, 0.9771], ["In", 0.2682, 0.4775, 0.9902], ["In", 0.4694, 0.2769, 0.0232], ["In", 0.771, 0.8936, 0.98], ["In", 0.4961, 0.7487, 0.9984], ["In", 0.7816, 0.4752, 0.0141], ["Ga", 0.2183, 0.6672, 0.7456], ["O", 0.0203, 0.85, 0.7488], ["O", 0.5697, 0.3978, 0.9267], ["O", 0.5192, 0.2365, 0.8221], ["Ti", 0.4476, 0.074, 0.8806], ["O", 0.2559, 0.7042, 0.6442], ["Ti", 0.0329, 0.3993, 0.8487], ["Ti", 0.6952, 0.2718, 0.5764], ["O", 0.7516, 0.2541, 0.8227], ["O", 0.4422, 0.1465, 0.5525], ["O", 0.9435, 0.0385, 0.8701], ["Ti", 0.7393, 0.5022, 0.6122], ["Ti", 0.5578, 0.9234, 0.6383], ["O", 0.0975, 0.6355, 0.5887], ["Ga", 0.3688, 0.7068, 0.5586], ["O", 0.3289, 0.8333, 0.5721], ["Ti", 0.6441, 0.5678, 0.8106], ["O", 0.0505, 0.7816, 0.6687], ["O", 0.5621, 0.8853, 0.8041], ["O", 0.6281, 0.0957, 0.7727], ["O", 0.0684, 0.0031, 0.6906], ["O", 0.469, 0.0021, 0.9318], ["O", 0.5685, 0.3206, 0.5744], ["O", 0.8707, 0.5437, 0.6098], ["O", 0.1353, 0.1662, 0.9004], ["Ti", 0.8967, 0.2326, 0.8025], ["O", 0.391, 0.3704, 0.7851], ["Ga", 0.9571, 0.2375, 0.591], ["O", 0.6325, 0.8215, 0.6585], ["Ti", 0.6004, 0.7504, 0.8986], ["O", 0.8722, 0.9338, 0.6877], ["O", 0.133, 0.5855, 0.4811], ["Ti", 0.3892, 0.2277, 0.8041], ["Ti", 0.3454, 0.0078, 0.7486], ["O", 0.3987, 0.3252, 0.7076], ["Ti", 0.2519, 0.4648, 0.8984], ["O", 0.743, 0.9808, 0.8276], ["O", 0.3394, 0.3614, 0.5701], ["O", 0.9337, 0.7884, 0.5574], ["O", 0.845, 0.8664, 0.4797], ["O", 0.156, 0.6444, 0.9795], ["O", 0.582, 0.4549, 0.7084], ["Ga", 0.7748, 0.3766, 0.8499], ["O", 0.1242, 0.2653, 0.603], ["O", 0.9469, 0.6726, 0.7847], ["Ti", 0.6318, 0.9309, 0.8464], ["O", 0.4315, 0.8557, 0.6552], ["Ti", 0.0015, 0.8836, 0.6982], ["Ti", 0.1702, 0.4601, 0.7005], ["Ti", 0.987, 0.4937, 0.5894], ["Ga", 0.8147, 0.7584, 0.8388], ["O", 0.1768, 0.6074, 0.8905], ["Ti", 0.13, 0.6003, 0.538], ["Ti", 0.219, 0.6521, 0.8318], ["O", 0.395, 0.3732, 0.9817], ["O", 0.9947, 0.1428, 0.5567], ["O", 0.0833, 0.2168, 0.967], ["O", 0.1903, 0.4673, 0.5497], ["O", 0.1186, 0.8484, 0.5957], ["Ga", 0.8152, 0.2618, 0.6572], ["Ga", 0.5932, 0.9655, 0.761], ["O", 0.2705, 0.502, 0.8446], ["O", 0.3608, 0.1578, 0.76], ["Ti", 0.833, 0.62, 0.7568], ["Ti", 0.7281, 0.668, 0.9589], ["O", 0.9552, 0.2579, 0.6449], ["Ti", 0.5465, 0.0659, 0.5448], ["O", 0.2527, 0.5726, 0.7841], ["O", 0.05, 0.3838, 0.6984], ["O", 0.674, 0.4763, 0.8498], ["O", 0.5097, 0.9425, 0.5157], ["O", 0.296, 0.1147, 0.6889], ["O", 0.2625, 0.2807, 0.8198], ["Ga", 0.5634, 0.5664, 0.6759], ["O", 0.5074, 0.2105, 0.9715], ["O", 0.5065, 0.0446, 0.6556], ["O", 0.9003, 0.3767, 0.8296], ["O", 0.0229, 0.2293, 0.8322], ["O", 0.1625, 0.2077, 0.75], ["O", 0.3261, 0.4054, 0.4922], ["O", 0.7476, 0.2836, 0.53], ["Ti", 0.0584, 0.8477, 0.5481], ["Ti", 0.2203, 0.6709, 0.9347], ["O", 0.7857, 0.4017, 0.9019], ["Ga", 0.1394, 0.878, 0.9126], ["Ti", 0.8995, 0.446, 0.9351], ["O", 0.3776, 0.8772, 0.9788], ["O", 0.3632, 0.1124, 0.8381], ["O", 0.4779, 0.5134, 0.5233], ["O", 0.2828, 0.0963, 0.9693], ["O", 0.2328, 0.9102, 0.6461], ["Ti", 0.4677, 0.7609, 0.8251], ["Ga", 0.4476, 0.674, 0.7297], ["Ti", 0.0142, 0.6541, 0.8836], ["O", 0.4574, 0.4618, 0.645], ["O", 0.2182, 0.3023, 0.6746], ["Ga", 0.2003, 0.0101, 0.6817], ["O", 0.1449, 0.5854, 0.7142], ["O", 0.2738, 0.9252, 0.7156], ["O", 0.9697, 0.5684, 0.934], ["O", 0.7967, 0.975, 0.5613], ["O", 0.1901, 0.2299, 0.5275], ["O", 0.8458, 0.7444, 0.9738], ["Ga", 0.4426, 0.2684, 0.5791], ["O", 0.3112, 0.5666, 0.9393], ["O", 0.2714, 0.48, 0.6605], ["Ti", 0.1417, 0.2343, 0.8003], ["O", 0.8877, 0.6932, 0.8759], ["O", 0.1698, 0.9849, 0.5493], ["Ti", 0.263, 0.0036, 0.8392], ["O", 0.6426, 0.1307, 0.5759], ["Ga", 0.3868, 0.1066, 0.6446], ["Ti", 0.0232, 0.7776, 0.7935], ["O", 0.1467, 0.955, 0.869], ["O", 0.0667, 0.7577, 0.9243], ["Ga", 0.1055, 0.3031, 0.9233], ["Ga", 0.153, 0.1047, 0.947], ["O", 0.8959, 0.0992, 0.7931], ["O", 0.1665, 0.7375, 0.7861], ["O", 0.9794, 0.3583, 0.9073], ["O", 0.7055, 0.9982, 0.6405], ["Ti", 0.3716, 0.3657, 0.6588], ["O", 0.0827, 0.0946, 0.4808], ["Ga", 0.6687, 0.4815, 0.9091], ["Ti", 0.4782, 0.437, 0.7476], ["O", 0.9261, 0.2906, 0.759], ["Ga", 0.6775, 0.777, 0.7047], ["Ti", 0.4016, 0.8706, 0.9259], ["O", 0.2931, 0.6309, 0.5229], ["O", 0.6221, 0.3172, 0.7585], ["O", 0.9016, 0.3861, 0.9833], ["O", 0.1303, 0.7527, 0.5215], ["O", 0.017, 0.5297, 0.8564], ["Ti", 0.6334, 0.2177, 0.7938], ["Ti", 0.4563, 0.3282, 0.9349], ["O", 0.347, 0.9635, 0.881], ["Ga", 0.0653, 0.094, 0.8627], ["O", 0.7412, 0.3557, 0.6205], ["O", 0.154, 0.3698, 0.8781], ["O", 0.7832, 0.1452, 0.6862], ["Ga", 0.4162, 0.1154, 0.956], ["Ti", 0.104, 0.1048, 0.53], ["O", 0.705, 0.8028, 0.5287], ["O", 0.7323, 0.5096, 0.7681], ["Ga", 0.1194, 0.7328, 0.627], ["Ti", 0.3487, 0.5874, 0.639], ["O", 0.7508, 0.6699, 0.8052], ["Ga", 0.8816, 0.9932, 0.8272], ["O", 0.184, 0.4104, 0.9452], ["Ti", 0.3392, 0.4801, 0.5335], ["O", 0.6269, 0.6217, 0.4876], ["O", 0.7689, 0.5247, 0.9564], ["Ti", 0.3156, 0.8187, 0.6737], ["O", 0.4549, 0.7253, 0.7783], ["Ti", 0.8438, 0.8728, 0.5332], ["O", 0.449, 0.6478, 0.6651], ["O", 0.8141, 0.1859, 0.6039], ["O", 0.0867, 0.7259, 0.8459], ["O", 0.5644, 0.9361, 0.5845], ["Ga", 0.1969, 0.3289, 0.5663], ["O", 0.7034, 0.8141, 0.8661], ["O", 0.4054, 0.244, 0.6304], ["O", 0.5098, 0.7203, 0.5502], ["O", 0.6816, 0.5678, 0.6505], ["O", 0.908, 0.5257, 0.7336], ["O", 0.6427, 0.6599, 0.9965], ["O", 0.3208, 0.7318, 0.7189], ["O", 0.9826, 0.947, 0.5228], ["O", 0.8033, 0.3615, 0.6988], ["O", 0.5831, 0.6737, 0.7165], ["O", 0.6771, 0.7994, 0.9392], ["O", 0.5739, 0.0502, 0.8654], ["O", 0.1303, 0.9683, 0.9536], ["Ti", 0.7611, 0.0111, 0.6883], ["O", 0.3311, 0.7225, 0.8417], ["Ga", 0.5773, 0.843, 0.5445], ["O", 0.5392, 0.5134, 0.7857], ["O", 0.4233, 0.1917, 0.9084], ["O", 0.367, 0.5885, 0.5882], ["Ga", 0.0784, 0.3284, 0.6476], ["Ti", 0.2586, 0.4334, 0.7974], ["O", 0.6488, 0.6205, 0.9124], ["O", 0.6814, 0.9202, 0.7242], ["O", 0.0702, 0.4605, 0.6287], ["Ga", 0.7011, 0.4103, 0.7309], ["O", 0.1619, 0.1001, 0.8218], ["O", 0.1167, 0.3877, 0.8033], ["O", 0.5609, 0.6684, 0.8429], ["O", 0.7906, 0.7136, 0.723], ["O", 0.6725, 0.5425, 0.5702], ["O", 0.3662, 0.3899, 0.9025], ["Ga", 0.7539, 0.0596, 0.5973], ["Ti", 0.2484, 0.9341, 0.59], ["O", 0.6023, 0.112, 0.4969], ["O", 0.4833, 0.7567, 0.9368], ["O", 0.5086, 0.8446, 0.8751], ["Ti", 0.2678, 0.2522, 0.7193], ["Ga", 0.5854, 0.6013, 0.5379], ["O", 0.2326, 0.3963, 0.741], ["O", 0.9116, 0.8533, 0.8202], ["O", 0.4663, 0.9658, 0.7398], ["O", 0.3153, 0.0471, 0.6059], ["O", 0.4055, 0.5377, 0.73], ["O", 0.0018, 0.542, 0.5335], ["O", 0.2664, 0.8063, 0.9217], ["Ga", 0.9279, 0.3933, 0.7234], ["O", 0.9489, 0.3697, 0.5737], ["O", 0.305, 0.9495, 0.795]]}, "structure_after_r2scan": {"lattice_angstrom": [[13.113, 0.0, 0.0], [0.0, 13.113, 0.0], [0.0, 0.0, 34.996]], "sites_fractional": [["In", 0.9795, 0.9822, 0.4614], ["In", 0.2526, 0.2805, 0.4712], ["In", 0.9995, 0.5184, 0.4722], ["In", 0.2241, 0.7203, 0.4687], ["In", 0.5221, 0.0156, 0.4592], ["In", 0.7161, 0.2285, 0.4769], ["In", 0.5213, 0.5254, 0.4623], ["In", 0.732, 0.7538, 0.4696], ["Sb", 0.1078, 0.3749, 0.4242], ["Sb", 0.3659, 0.1334, 0.4262], ["Sb", 0.1246, 0.8676, 0.4211], ["Sb", 0.3718, 0.6273, 0.42], ["Sb", 0.6236, 0.3682, 0.4243], ["Sb", 0.8578, 0.128, 0.4254], ["Sb", 0.623, 0.8713, 0.416], ["Sb", 0.8639, 0.6271, 0.425], ["In", 0.992, 0.2436, 0.3766], ["In", 0.2486, 0.9997, 0.3765], ["In", 0.9961, 0.7442, 0.3757], ["In", 0.243, 0.4944, 0.3765], ["In", 0.4956, 0.2477, 0.3758], ["In", 0.7509, 0.0019, 0.374], ["In", 0.494, 0.7469, 0.3725], ["In", 0.7493, 0.4957, 0.3764], ["Sb", 0.125, 0.125, 0.3279], ["Sb", 0.375, 0.375, 0.3279], ["Sb", 0.125, 0.625, 0.3279], ["Sb", 0.375, 0.875, 0.3279], ["Sb", 0.625, 0.125, 0.3279], ["Sb", 0.875, 0.375, 0.3279], ["Sb", 0.625, 0.625, 0.3279], ["Sb", 0.875, 0.875, 0.3279], ["In", 0.0, 0.0, 0.281], ["In", 0.25, 0.25, 0.281], ["In", 0.0, 0.5, 0.281], ["In", 0.25, 0.75, 0.281], ["In", 0.5, 0.0, 0.281], ["In", 0.75, 0.25, 0.281], ["In", 0.5, 0.5, 0.281], ["In", 0.75, 0.75, 0.281], ["Sb", 0.125, 0.375, 0.2342], ["Sb", 0.375, 0.125, 0.2342], ["Sb", 0.125, 0.875, 0.2342], ["Sb", 0.375, 0.625, 0.2342], ["Sb", 0.625, 0.375, 0.2342], ["Sb", 0.875, 0.125, 0.2342], ["Sb", 0.625, 0.875, 0.2342], ["Sb", 0.875, 0.625, 0.2342], ["In", 0.0, 0.25, 0.1874], ["In", 0.25, 0.0, 0.1874], ["In", 0.0, 0.75, 0.1874], ["In", 0.25, 0.5, 0.1874], ["In", 0.5, 0.25, 0.1874], ["In", 0.75, 0.0, 0.1874], ["In", 0.5, 0.75, 0.1874], ["In", 0.75, 0.5, 0.1874], ["Sb", 0.125, 0.125, 0.1405], ["Sb", 0.375, 0.375, 0.1405], ["Sb", 0.125, 0.625, 0.1405], ["Sb", 0.375, 0.875, 0.1405], ["Sb", 0.625, 0.125, 0.1405], ["Sb", 0.875, 0.375, 0.1405], ["Sb", 0.625, 0.625, 0.1405], ["Sb", 0.875, 0.875, 0.1405], ["In", 0.0035, 0.9975, 0.0891], ["In", 0.2448, 0.2524, 0.0948], ["In", 0.0074, 0.4959, 0.0949], ["In", 0.2459, 0.7504, 0.0901], ["In", 0.5, 0.0053, 0.0945], ["In", 0.7603, 0.2345, 0.092], ["In", 0.4959, 0.5095, 0.0932], ["In", 0.7543, 0.7459, 0.0917], ["Sb", 0.1389, 0.387, 0.046], ["Sb", 0.3628, 0.1177, 0.0504], ["Sb", 0.1088, 0.8546, 0.0399], ["Sb", 0.3704, 0.6214, 0.0408], ["Sb", 0.6347, 0.3794, 0.053], ["Sb", 0.8699, 0.108, 0.0365], ["Sb", 0.6172, 0.8704, 0.0461], ["Sb", 0.9006, 0.6301, 0.047], ["In", 0.9911, 0.2711, 0.0073], ["In", 0.2566, 0.9652, 0.9984], ["In", 0.0062, 0.7003, 0.9753], ["In", 0.2689, 0.4871, 0.9864], ["In", 0.4707, 0.2844, 0.0188], ["In", 0.7655, 0.8961, 0.9867], ["In", 0.4944, 0.7527, 0.9948], ["In", 0.7843, 0.48, 0.0107], ["Ga", 0.2189, 0.6789, 0.7411], ["O", 0.0214, 0.8579, 0.7454], ["O", 0.5743, 0.4105, 0.9243], ["O", 0.5193, 0.2511, 0.8175], ["Ti", 0.4458, 0.0862, 0.8766], ["O", 0.2674, 0.7095, 0.64], ["Ti", 0.0341, 0.4111, 0.8457], ["Ti", 0.7004, 0.2851, 0.5745], ["O", 0.7503, 0.2694, 0.8186], ["O", 0.4491, 0.1551, 0.5494], ["O", 0.9464, 0.0484, 0.8668], ["Ti", 0.753, 0.516, 0.6103], ["Ti", 0.5653, 0.9317, 0.6358], ["O", 0.1032, 0.6386, 0.588], ["Ga", 0.3752, 0.7137, 0.556], ["O", 0.3359, 0.8416, 0.5677], ["Ti", 0.6443, 0.5798, 0.8079], ["O", 0.0573, 0.7883, 0.6658], ["O", 0.5642, 0.8994, 0.8008], ["O", 0.6324, 0.1128, 0.7686], ["O", 0.0744, 0.0065, 0.6862], ["O", 0.4684, 0.0129, 0.9277], ["O", 0.5725, 0.3299, 0.5726], ["O", 0.886, 0.5569, 0.609], ["O", 0.1404, 0.1759, 0.8959], ["Ti", 0.8965, 0.2425, 0.8005], ["O", 0.3889, 0.383, 0.7801], ["Ga", 0.9663, 0.249, 0.5884], ["O", 0.6444, 0.8332, 0.6569], ["Ti", 0.6058, 0.7644, 0.8976], ["O", 0.8755, 0.9397, 0.6836], ["O", 0.1358, 0.5931, 0.4793], ["Ti", 0.3881, 0.2418, 0.8002], ["Ti", 0.3485, 0.024, 0.741], ["O", 0.404, 0.3392, 0.7045], ["Ti", 0.2562, 0.4761, 0.8941], ["O", 0.7439, 0.9933, 0.8245], ["O", 0.3437, 0.3664, 0.5672], ["O", 0.938, 0.8014, 0.557], ["O", 0.8518, 0.871, 0.4777], ["O", 0.161, 0.65, 0.9753], ["O", 0.5881, 0.4739, 0.7038], ["Ga", 0.7755, 0.3908, 0.8463], ["O", 0.1286, 0.2726, 0.6005], ["O", 0.9514, 0.6802, 0.7825], ["Ti", 0.6326, 0.9434, 0.8434], ["O", 0.4418, 0.8605, 0.6508], ["Ti", 0.0049, 0.8898, 0.6946], ["Ti", 0.1622, 0.4784, 0.692], ["Ti", 0.0038, 0.5072, 0.5915], ["Ga", 0.8158, 0.7694, 0.8363], ["O", 0.1784, 0.6161, 0.8873], ["Ti", 0.1353, 0.6081, 0.5358], ["Ti", 0.2192, 0.6624, 0.8278], ["O", 0.3962, 0.3813, 0.977], ["O", 0.9972, 0.1572, 0.5521], ["O", 0.0853, 0.2261, 0.9622], ["O", 0.1961, 0.4751, 0.5478], ["O", 0.1274, 0.8524, 0.5929], ["Ga", 0.8213, 0.2719, 0.6542], ["Ga", 0.5964, 0.9819, 0.7586], ["O", 0.2695, 0.5141, 0.8395], ["O", 0.3604, 0.1763, 0.7555], ["Ti", 0.8371, 0.6291, 0.7548], ["Ti", 0.7343, 0.6792, 0.9567], ["O", 0.9613, 0.2642, 0.6426], ["Ti", 0.5535, 0.0739, 0.5431], ["O", 0.2501, 0.5843, 0.7795], ["O", 0.0526, 0.3866, 0.6978], ["O", 0.6733, 0.4886, 0.8473], ["O", 0.5165, 0.9493, 0.5139], ["O", 0.3033, 0.1133, 0.6874], ["O", 0.2607, 0.2936, 0.8151], ["Ga", 0.5847, 0.5943, 0.6761], ["O", 0.512, 0.2203, 0.9672], ["O", 0.5136, 0.0524, 0.6522], ["O", 0.9013, 0.3885, 0.8266], ["O", 0.0229, 0.2413, 0.8301], ["O", 0.1606, 0.2216, 0.7468], ["O", 0.3325, 0.4136, 0.49], ["O", 0.752, 0.2957, 0.528], ["Ti", 0.0627, 0.8575, 0.5462], ["Ti", 0.2249, 0.6803, 0.9307], ["O", 0.7904, 0.4163, 0.8982], ["Ga", 0.1431, 0.8875, 0.9081], ["Ti", 0.9041, 0.4567, 0.9318], ["O", 0.3794, 0.8837, 0.9743], ["O", 0.3628, 0.1263, 0.834], ["O", 0.4844, 0.5198, 0.522], ["O", 0.2856, 0.1063, 0.965], ["O", 0.2412, 0.9126, 0.6424], ["Ti", 0.4679, 0.7716, 0.8237], ["Ga", 0.4522, 0.6838, 0.7295], ["Ti", 0.0161, 0.6649, 0.8812], ["O", 0.4526, 0.4618, 0.6363], ["O", 0.2231, 0.3055, 0.6714], ["Ga", 0.2069, 0.0107, 0.6782], ["O", 0.1428, 0.6018, 0.7085], ["O", 0.2819, 0.9267, 0.7119], ["O", 0.9722, 0.5809, 0.9315], ["O", 0.7981, 0.991, 0.5558], ["O", 0.1947, 0.2372, 0.525], ["O", 0.8492, 0.7609, 0.9733], ["Ga", 0.4475, 0.275, 0.5773], ["O", 0.3161, 0.5764, 0.9347], ["O", 0.278, 0.4889, 0.6589], ["Ti", 0.1388, 0.2459, 0.7969], ["O", 0.8898, 0.7057, 0.8734], ["O", 0.171, 0.9921, 0.547], ["Ti", 0.2653, 0.0163, 0.8335], ["O", 0.6478, 0.1428, 0.5735], ["Ga", 0.3906, 0.1107, 0.6429], ["Ti", 0.0254, 0.7875, 0.7905], ["O", 0.149, 0.9654, 0.8644], ["O", 0.0705, 0.768, 0.921], ["Ga", 0.1103, 0.3126, 0.9188], ["Ga", 0.1569, 0.1145, 0.9427], ["O", 0.8968, 0.1095, 0.7906], ["O", 0.169, 0.7495, 0.7822], ["O", 0.984, 0.3708, 0.9035], ["O", 0.7129, 0.0098, 0.6369], ["Ti", 0.3712, 0.3692, 0.6553], ["O", 0.09, 0.101, 0.4783], ["Ga", 0.6731, 0.4944, 0.9069], ["Ti", 0.4825, 0.4461, 0.743], ["O", 0.9288, 0.2979, 0.7571], ["Ga", 0.6874, 0.7962, 0.7042], ["Ti", 0.4042, 0.8813, 0.9216], ["O", 0.2975, 0.6392, 0.5201], ["O", 0.6179, 0.333, 0.7531], ["O", 0.9038, 0.3934, 0.9792], ["O", 0.1317, 0.7594, 0.5199], ["O", 0.0178, 0.5418, 0.8534], ["Ti", 0.6328, 0.2347, 0.7894], ["Ti", 0.4593, 0.3408, 0.9308], ["O", 0.3498, 0.9735, 0.8755], ["Ga", 0.0693, 0.1013, 0.8593], ["O", 0.7504, 0.3705, 0.6178], ["O", 0.1575, 0.381, 0.8738], ["O", 0.7904, 0.155, 0.683], ["Ga", 0.4188, 0.1274, 0.9522], ["Ti", 0.1084, 0.1138, 0.5273], ["O", 0.7121, 0.8108, 0.527], ["O", 0.7349, 0.5202, 0.7656], ["Ga", 0.1306, 0.7389, 0.6252], ["Ti", 0.3656, 0.5855, 0.6352], ["O", 0.7537, 0.6795, 0.8028], ["Ga", 0.8828, 0.0029, 0.8243], ["O", 0.1898, 0.4195, 0.9405], ["Ti", 0.345, 0.4871, 0.5318], ["O", 0.6327, 0.6276, 0.486], ["O", 0.7715, 0.5357, 0.9536], ["Ti", 0.3254, 0.8218, 0.6694], ["O", 0.4536, 0.7411, 0.7763], ["Ti", 0.8491, 0.884, 0.531], ["O", 0.4656, 0.6517, 0.659], ["O", 0.8197, 0.199, 0.601], ["O", 0.0889, 0.7355, 0.8425], ["O", 0.5731, 0.9454, 0.5821], ["Ga", 0.2015, 0.3359, 0.5637], ["O", 0.7048, 0.8259, 0.8631], ["O", 0.4077, 0.247, 0.6278], ["O", 0.517, 0.727, 0.5483], ["O", 0.6985, 0.5839, 0.6486], ["O", 0.9094, 0.5343, 0.7303], ["O", 0.6455, 0.6692, 0.9926], ["O", 0.3263, 0.7356, 0.7144], ["O", 0.9861, 0.9571, 0.5206], ["O", 0.8066, 0.37, 0.6965], ["O", 0.5877, 0.6953, 0.7158], ["O", 0.6829, 0.8142, 0.938], ["O", 0.5713, 0.0628, 0.8607], ["O", 0.1353, 0.9774, 0.9492], ["Ti", 0.767, 0.0217, 0.6847], ["O", 0.3317, 0.7315, 0.8389], ["Ga", 0.5844, 0.8504, 0.5427], ["O", 0.542, 0.5246, 0.7817], ["O", 0.4227, 0.204, 0.9047], ["O", 0.3724, 0.5931, 0.5838], ["Ga", 0.0862, 0.3287, 0.6472], ["Ti", 0.2558, 0.4448, 0.7926], ["O", 0.6573, 0.6353, 0.9092], ["O", 0.6881, 0.936, 0.7227], ["O", 0.0848, 0.4689, 0.6339], ["Ga", 0.7042, 0.4239, 0.7273], ["O", 0.1614, 0.1109, 0.8172], ["O", 0.1149, 0.4004, 0.7992], ["O", 0.5613, 0.6785, 0.8394], ["O", 0.7961, 0.7248, 0.7216], ["O", 0.6843, 0.5512, 0.5681], ["O", 0.3724, 0.4026, 0.8973], ["Ga", 0.7602, 0.0722, 0.5938], ["Ti", 0.2544, 0.9404, 0.5866], ["O", 0.6087, 0.1183, 0.4948], ["O", 0.4876, 0.7659, 0.9336], ["O", 0.5111, 0.8546, 0.8724], ["Ti", 0.268, 0.2762, 0.7196], ["Ga", 0.5924, 0.6074, 0.5365], ["O", 0.2309, 0.4125, 0.7351], ["O", 0.9116, 0.863, 0.8166], ["O", 0.4722, 0.9868, 0.7351], ["O", 0.3193, 0.0537, 0.6033], ["O", 0.4112, 0.549, 0.7264], ["O", 0.0085, 0.5502, 0.533], ["O", 0.2699, 0.816, 0.9165], ["Ga", 0.9307, 0.4008, 0.7218], ["O", 0.9662, 0.3846, 0.5743], ["O", 0.3072, 0.9694, 0.7886]]}, "definitions": "The barrier for holes is the channel's valence edge less the insulator's, and that for electrons is the insulator's conduction edge less the channel's. By our own rule, the glass's valence edge passes over one filled level for every 20 anions, which in oxides usually puts it 0.2 to 0.7 eV under the highest, and with nitrogen can put it further. Its conduction edge passes over up to as many empty levels that are spread over fewer than ten atoms.", "notes_on_the_results": {"caveats": ["The channel has next to no gap in this calculation, and any that the real one has would lower the barrier for electrons."]}, "run_times": ["r²SCAN and HSE06 on the channel's crystal in our DFT code (8 atoms): 59 s on 16 vCPUs (AMD EPYC).", "melt, quench and vibrations of the glass with PET-MAD, 6 runs (112 atoms): 2,426 to 2,593 s each on 4 vCPUs (AMD EPYC).", "r²SCAN relaxation of the glass in our DFT code, 6 runs (112 atoms): 169 to 519 s each on 16 vCPUs (AMD EPYC).", "levels of the glass in our DFT code, once with HSE06 and twice with dielectric-dependent PBE0, 6 runs (112 atoms): 354 to 638 s each on 16 vCPUs (AMD EPYC).", "melt and quench of the insulator on the channel with PET-MAD, 10 runs (296 atoms): 779 to 1,493 s each on 16 vCPUs (Intel Xeon).", "r²SCAN relaxation of the stack in our DFT code, 10 runs (296 atoms): 512 to 1,084 s each on 16 vCPUs (AMD EPYC, Intel Xeon)."]}